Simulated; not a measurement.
{"formula": "LuMn4Al8", "space_group": "I4/mmm", "property": "vacancy", "of": {"defect": "Al vacancy", "site": ["Al", "8i", 0.3405, 0, 0], "charge": 0}, "method": {"name": "r²SCAN supercell, relaxed in a fixed cell", "program": "dft", "known_error": "In 25 pure metals the vacancy's energy was 0.3 eV from the measured one on average and up to 1.1 eV off; no alloy or metallic compound was checked, and of magnetic compounds only two oxides, whose O vacancies were 0.3 and 0.9 eV too high."}, "notes": ["It is in an antiferromagnetic supercell of 52 atoms that repeats every 10.1 Å.", "In the compound the chemical potential of Al is at most its element's, and wherever it is lower, the vacancy costs less by as much.", "An element's sites are numbered in the order in which the structure lists them.", "The remaining notes are on the crystal's structure and ground state.", "A non-collinear magnetic order, of which none was calculated, may be lower.", "r²SCAN can give a metal moments that are too large, or that the real one lacks, and can choose the wrong order."], "caution": "The crystal's structure or ground state is in some doubt; see the notes after the results.", "values": {"formation_energy_with_its_atom_put_in_its_element_eV": 2.26, "the_same_with_no_atom_moved_eV": 2.29, "element_as": "fcc Al (space group Fm-3m)", "change_of_net_moment_muB": 0.0}, "structure": {"cell": {"a": 8.835, "c": 5.066}, "sites": [["Lu", "2a", 0, 0, 0], ["Mn", "8f", 0.25, 0.25, 0.25], ["Al", "8i", 0.3405, 0, 0], ["Al", "8j", 0.2804, 0.5, 0]], "relaxed_in": "r²SCAN", "starting_structure": "a calculated one from the Materials Project"}, "ground_state": {"method": "r²SCAN", "program": "dft", "energy_above_hull_meV_per_atom": 0, "magnetic_order": "antiferromagnetic"}, "notes_on_the_results": {"notes": ["Of the sites that DFT relaxed, the cheapest is Al1.", "Relaxing moves the nearest atoms: 4 Mn by under 0.01 Å; 5 Al by 0.02 Å inwards on average; 1 Lu by 0.06 Å inwards.", "A learned potential (PET-OMat) gave DFT its first guesses, and found no other low minimum by pushing the atoms around this vacancy. The potential also relaxed nearby atoms of other elements into the empty site. Only its lowest result was a further starting structure for DFT, with one Mn moved in from 4.4 Å away, though the nearest Mn lies at 2.6 Å. That gave no clearly lower form. Also relaxed: Al2 from a starting structure with another element's atom in the empty site, 0.20 eV higher (its largest move is Mn's 4.43 Å and its shortest new contact is Mn–Mn at 2.56 Å); Al2 from its first guess, 0.27 eV higher (its largest move is Al's 0.08 Å). That comparison is only on the relaxation's coarser k-points.", "The remaining notes are on the crystal's structure and ground state.", "Against the structure on which the magnetic orders were first compared, the lowest one's relaxation strains the crystal by up to 2.5%."]}, "run_times": {"this_property": ["The learned potential PET-OMat, relaxations of a supercell with a vacancy (51 atoms, 2 defect positions): 40 s on 16 vCPUs (AMD EPYC).", "r²SCAN relaxation in a fixed cell, 3 runs (3×3×3 k-mesh, spin-polarised): from 53 s (51 atoms, 4 steps) to 62 s (51 atoms, 5 steps) on 16 vCPUs (AMD EPYC), summing to 2.9 min.", "r²SCAN single point, 4 runs (spin-polarised): from 33 s (26 atoms, 384 k-points) to 3.5 min (51 atoms, 192 k-points) on 16 vCPUs (AMD EPYC), summing to 5.7 min.", "r²SCAN single point (26 atoms, 54 k-points, spin-polarised): 25 s on 4 vCPUs (AMD EPYC).", "r²SCAN relaxation in a fixed cell (51 atoms, 3×3×3 k-mesh, spin-polarised, 5 steps): 5.4 min on 16 vCPUs (Intel Xeon).", "r²SCAN single point (51 atoms, 3×3×3 k-mesh, spin-polarised): 7.3 min on 4 vCPUs (Intel Xeon).", "Together these used 4.4 vCPU-hours.", "Its runs, timed or not, include those on the perfect crystal, but not any shared ones behind its element's energy.", "Besides those, the learned potential PET-OMat, relaxations with an atom of another element moved into the empty site: 6 min on 16 vCPUs (AMD EPYC), for 64 vacancies at once."]}}